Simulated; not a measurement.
{"formula": "Hf3Re2Tl", "space_group": "P4/mmm", "property": "optical response and colour of a metal", "method": {"name": "r²SCAN", "program": "dft", "known_error": "In our tests on 21 metals, its reflectance near 633 nm missed the measured one by 4 percentage points in the median, but by 19 to 28 in copper, TiN and AuAl₂, and in an earlier test by 38 in VN."}, "notes": ["The spectrum is that of independent particles, without local fields or spin–orbit coupling. The free electrons' damping isn't calculated, but taken as 0.1 eV. The transitions between bands are smeared by 0.1 eV, and their lifetimes, which would smooth peaks and dips, are left out.", "A reflectance is a flat surface's at normal incidence, and the colour is that of its mirror reflection in daylight. They and ε are means over polarisations. The film is free-standing and has that mean ε, and the sunlight is AM1.5G. The sphere is far smaller than the wavelength, and a value for a range is a mean over photon energy.", "The lowest plasmon is taken as the first energy at which ε₁ rises through zero with an ε₂ under 2, or under 5 if that zero is sharp. The strongest peak of energy loss can lie far higher. Over 8 eV ε₁ often grazes zero, so the plasmon can be many eV wide, and another zero could have counted. Its energy hasn't been tested against measurement."], "structure": {"cell": {"a": 3.351, "c": 10.196}, "sites": [["Hf", "1a", 0, 0, 0], ["Hf", "2g", 0, 0, 0.3054], ["Re", "2h", 0.5, 0.5, 0.1637], ["Tl", "1d", 0.5, 0.5, 0.5]], "relaxed_in": "r²SCAN", "starting_structure": "a calculated one from the Alexandria database"}, "values": {"unscreened_plasma_energy_of_free_electrons_eV": 3.34, "least_unscreened_plasma_energy_over_polarisations_eV": 2.19, "polarisation_of_plasmon_and_onset": "across c", "lowest_plasmon_eV": 19.42, "interband_onset_eV": null, "reflectance_percent": {"450 nm": 55, "550 nm": 53, "633 nm": 50, "650 nm": 50}, "permittivity_at_633_nm": {"ε1": 19, "ε2": 21}, "interband_ε2": {"0.5 eV": 9.1, "0.75 eV": 23, "1 eV": 21, "1.25 eV": 20, "1.5 eV": 16, "2 eV": 21, "3 eV": 26, "5 eV": 14}, "colour_CIELAB": {"L*": 78, "a*": -2, "b*": -2, "C*": 3}, "sunlight_absorbed_by_an_opaque_piece_percent": 48, "daylight_through_a_10_nm_film_percent": 16, "width_of_hyperbolic_range_eV": 0.07, "absorption_of_a_small_sphere_in_water_um2_per_um3": {"400 to 700 nm": 7.0, "700 to 1350 nm": 3.4}, "mean_interband_ε2_from_800_to_2500_nm": 19}, "ground_state": {"method": "r²SCAN", "program": "dft", "energy_above_hull_meV_per_atom": 0, "magnetic_order": "none"}, "notes_on_the_results": {"notes": ["The free electrons' plasma energy is 3.34 eV (3.8 across c and 2.2 along c). The plasmon is given for light polarised across c, where the crystal conducts best. That polarisation's ε₁ first rises through zero at 0.55 eV, but with an ε₂ of 25 that is too damped to count as a plasmon. The lowest zero that is sharp, or has little loss, is the plasmon at 19.42 eV.", "Up to 8 eV, the mean ε₂ of the transitions between bands has local peaks of 23 at 0.8 eV and 28 at 2.7 eV. For light polarised across c, the ε₂ of the transitions between bands is already over 1 at 0.3 eV, the lowest energy that is looked at, so no onset is given. A clear window, in which it stays under 1 just above the plasmon, is looked for only where the plasmon lies under 5 eV.", "Between 0.5 and 5 eV, a small sphere of it in water absorbs with its most prominent peak at 1.24 eV, where its cross-section for each volume is 3.6 μm² per μm³ and ε is 12 + 13i for the polarisation that absorbs most. By 5 eV that cross-section has risen further, to 38. The sphere's plasmon needs ε₁ near −3.5 and a small ε₂.", "From 0.38 eV to 0.45 eV the crystal is hyperbolic: ε₁ is negative for one polarisation and positive for another, and in both larger in size than ε₂. The loss matters least at 0.40 eV, where ε is −43 + 26i across c and 15 + 8.8i along c. Its lower end is set by the positive ε₁, and just beyond it ε is 9.6 + 10i along c. Its upper end is set by the negative ε₁, and just beyond it ε is −20 + 22i across c."]}, "run_times": {"this_property": ["r²SCAN single point with independent-particle optics (6 atoms, 486 k-points, 120 bands, k·p interpolation between the k-points): 36 s on 4 vCPUs (AMD EPYC)."]}}